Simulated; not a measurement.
{"formula": "Sc6Ru7Al16", "space_group": "Fm-3m", "property": "Raman spectrum", "method": {"name": "harmonic modes at Γ, from force constants by perturbation theory in r²SCAN", "program": "The DFT code, with our own scripts for the modes and their symmetries", "known_error": "In our tests on 8 metals, half of 23 measured Raman lines were met within 2.1%, but three were 13 to 15% off."}, "notes": ["The lines' areas aren't calculated.", "The k-points can move a metal's low modes far: in our tests a denser mesh raised one by half in one metal, and made a large imaginary one real in another."], "caution": "Some of these results are doubtful; see the notes after them.", "structure": {"cell": {"a": 12.315}, "sites": [["Sc", "24e", 0.289, 0, 0], ["Ru", "4a", 0, 0, 0], ["Ru", "24d", 0, 0.25, 0.25], ["Al", "32f", 0.1205, 0.1205, 0.1205], ["Al", "32f", 0.3351, 0.3351, 0.3351]], "relaxed_in": "r²SCAN", "starting_structure": "a calculated one from the Materials Project"}, "values": {"lines_allowed_by_symmetry": 11, "strongest_line_cm-1": null, "strongest_line_percent_of_area": null, "strongest_line_efficiency_1e-9_per_cm_per_sr": null, "total_efficiency_1e-9_per_cm_per_sr": null, "lines": [{"frequency_cm-1": 127, "symmetry": "Eg", "kinetic_energy_and_motion": "Sc 82%, Al 18%"}, {"frequency_cm-1": 141, "symmetry": "T2g", "kinetic_energy_and_motion": "Sc 58%, Al 42%"}, {"frequency_cm-1": 161, "symmetry": "A1g", "kinetic_energy_and_motion": "Sc 83%, Al 17%"}, {"frequency_cm-1": 244, "symmetry": "T2g", "kinetic_energy_and_motion": "Al 83%, Sc 17%"}, {"frequency_cm-1": 250, "symmetry": "A1g", "kinetic_energy_and_motion": "Al 84%, Sc 16%"}, {"frequency_cm-1": 270, "symmetry": "T2g", "kinetic_energy_and_motion": "Al 91%"}, {"frequency_cm-1": 297, "symmetry": "Eg", "kinetic_energy_and_motion": "Al 82%, Sc 18%"}, {"frequency_cm-1": 307, "symmetry": "T2g", "kinetic_energy_and_motion": "Al 85%"}, {"frequency_cm-1": 333, "symmetry": "A1g", "kinetic_energy_and_motion": "Al 100%"}, {"frequency_cm-1": 363, "symmetry": "Eg", "kinetic_energy_and_motion": "Al 100%"}, {"frequency_cm-1": 374, "symmetry": "T2g", "kinetic_energy_and_motion": "Al 99%"}], "optical_modes_by_where_symmetry_allows_them": {"Raman": "3A1g + 3Eg + 5T2g", "infrared": "9T1u", "neither Raman nor infrared": "3A2u + 3Eu + 3T1g + 5T2u"}}, "ground_state": {"method": "r²SCAN", "program": "dft", "energy_above_hull_meV_per_atom": 11, "magnetic_order": "none"}, "notes_on_the_results": {"notes": ["In r²SCAN the crystal has no gap, so any laser would be in resonance.", "A separate calculation of its harmonic spectrum, by frozen waves, found no imaginary mode at its own wavevectors."]}, "run_times": {"this_property": ["r²SCAN DFPT Γ-point phonons with their ground state (29 atoms, 6×6×6 k-mesh): 43 min on 16 vCPUs (AMD EPYC)."]}}